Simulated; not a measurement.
{"formula": "NiSbTe", "space_group": "P2_1/c", "property": "electric field gradients and quadrupole couplings", "method": {"name": "r²SCAN", "program": "our DFT code", "known_error": "In our tests on 74 crystals, 83 quadrupole couplings of various elements lay typically 10% from the measured ones, and within 25% four times in five, though small ones can be far off."}, "notes": ["The gradients are for atoms at rest. Vzz is the tensor's principal value of largest size. A coupling is the size of eQVzz/h, for the isotope's tabulated quadrupole moment Q (Stone, IAEA, INDC(NDS)-0833, 2021).", "Spin–orbit coupling is left out, which can move the gradients at and beside Sb and Te. In our tests it moved some heavy elements' by next to nothing, and Bi's in Bi₂Se₃ by over half.", "The gradient at Ni is less sure than the known error says. In our repeats of gradients over 0.3 × 10²¹ V/m² that passed our other checks, our DFT code's and VASP's sizes differed by over a quarter at 17 of 48 sites of Ni and 12 of 44 of Ir, against 4% of all others."], "caution": "Some of these results are doubtful; see the notes after them.", "values": {"sites": {"Ni": {"Vzz_1e21_V_per_m2": 1.93, "asymmetry": 0.09, "isotope": "61Ni", "quadrupole_coupling_size_MHz": 7.55, "highest_NQR_line_MHz": 3.78}, "Sb": {"Vzz_1e21_V_per_m2": 25.0, "asymmetry": 0.21, "Vzz_axis": "at 82° to its shortest bond (to Ni)", "isotope": "121Sb", "quadrupole_coupling_size_MHz": 329, "highest_NQR_line_MHz": 97.8}, "Te": {"Vzz_1e21_V_per_m2": -11.8, "asymmetry": 0.82}}}, "structure": {"cell": {"a": 6.615, "b": 6.316, "c": 6.609, "beta": 106.72}, "sites": [["Ni", "4e", 0.2501, 0.0022, 0.2472], ["Sb", "4e", 0.3664, 0.1383, 0.6345], ["Te", "4e", 0.1434, 0.6354, 0.357]], "relaxed_in": "r²SCAN", "starting_structure": "a calculated one from the Alexandria database"}, "ground_state": {"method": "r²SCAN", "program": "our DFT code", "energy_above_hull_meV_per_atom": 26, "magnetic_order": "none"}, "notes_on_the_results": {"notes": ["By Löwdin's projections, Sb's p orbital along the axis of Vzz holds 0.92 electrons, and the two across it 1.17 each on average. These counts move charge from anions to cations, so they compare only between sites with like neighbours, and to about 0.03 electron. In our tests such counts followed large changes of a gradient, but not always those of about 10%.", "At Ni and Te, a coarser mesh of k-points may change the gradient by up to a quarter, or by 0.04 × 10²¹ V/m² where it is small.", "Where the asymmetry is near 1, Vzz's sign and axis say little."]}, "run_times": {"this_property": ["Our DFT code, r²SCAN single point with electric field gradients, 2 runs (12 atoms): 16 s (672 k-points) and 27 s (320 k-points) on 16 vCPUs.", "Our DFT code, r²SCAN single point (12 atoms, 320 k-points): 14 s on 16 vCPUs (AMD EPYC).", "Together these used 15 vCPU-minutes."]}}